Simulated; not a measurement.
{"fragment": "CH2C(O)O", "formula": "C2H2O2", "face": "Rh(211)", "about": "Part of a network of reactions for the thermal atomic layer deposition of Rh on itself. The slab was cut from the crystal at rev-vdW-DF2's lattice (a = 3.811 Å), and is 8.4 Å thick, with its lowest 50% of atoms held. It has (111) terraces three atoms wide, between (100) steps. In rev-vdW-DF2's tests of this slab with Cl, CO and an adatom, a finer k-mesh than the energies' moved an energy of adsorption by up to 0.02 eV (1.3%), a wider cell (where the site was the same) by 0.006 eV (0.4%), and more held layers by 0.03 eV (1.7%), where the percentages are of those energies' mean size. The clean slab has no moment in rev-vdW-DF2, but r²SCAN+rVV10 has a magnetic state that is 2 meV an atom lower, which isn't used.", "method": "Plane-wave PAW DFT. rev-vdW-DF2 made the structures and vibrations, from starts that learned potentials proposed, and r²SCAN+rVV10, optB88-vdW and RPBE are single points on those structures. optB88-vdW is close kin to rev-vdW-DF2, so their agreement shows little, and RPBE has no dispersion, so it binds large fragments too weakly. A star marks what is adsorbed. Each fragment is alone in its cell on a clean face, where a film that grows is crowded and rough. Energies are electronic, with no zero-point energy unless they say so. The slab is Rh72, with its lowest 36 atoms held, in a cell of 1.07 nm² by 25 Å, with a dipole correction. Its k-mesh is 2×2 shifted for structures and 3×3 for energies, which are extrapolated from a Gaussian smearing of 0.2 eV. Each energy had a search for lower electronic states. rev-vdW-DF2's also tested for a magnet, and the other methods have spin only where it found one. Free molecules and solids were relaxed in rev-vdW-DF2 too, in cells and meshes of their own, and each method has one cutoff for them and the slab. Atoms count as bonded within 1.22 times the sum of their covalent radii plus 0.1 Å, and hollows of different stacking aren't told apart. Wavenumbers are with the slab held still, so by the reduced mass the stretch of a bond to one of its atoms is too low, by up to about half where that atom is much the lighter.", "search": "The learned potential PET-MAD relaxed 112 starts, which were made by docking it at random sites. It then tried 64 changes to the lowest. Another learned potential relaxed 144 more starts. DFT relaxed 4 of the proposed structures.", "known_errors": ["Against 9 binding energies of H, O and small molecules on Ru, Rh and Ir, derived from measurements, the mean absolute error was 0.33 eV (29% of the mean size) in rev-vdW-DF2, 0.49 (43%) in r²SCAN+rVV10, 0.33 (29%) in optB88-vdW and 0.29 (25%) in RPBE. In rev-vdW-DF2, all of them were too strong. RPBE's error is mostly that of NH₃ and two alkanes, which it binds too weakly or not at all. In rev-vdW-DF2, 7 differences between them of over 0.2 eV (0.61 on average) were 25% off, and 100% had the right sign. So rev-vdW-DF2 missed our pass mark (0.2 eV and 25%, with differences under 50% off and 85% right in sign). Trends between faces are barely tested. No measured case had a halogen, a precursor or a large ligand, or was on Mo or a compound.", "A random 75 early fragments were searched again, about three times as hard and from another seed. In rev-vdW-DF2 that found a state over 0.1 eV lower (3% of a mean formation energy) in 6 of them, by at most 0.8 eV. The larger ones among them had had about 50 to 65 starts on PET-MAD, where later ones have 112."], "formation_energy_eV": {"reaction": "2 CH4(g) + 2 H2O(g) → CH2C(O)O* + 5 H2(g)", "rev-vdW-DF2": 1.88, "r²SCAN+rVV10": 1.96, "optB88-vdW": 1.73, "RPBE": 3.28, "range": "1.55 eV, 70% of their mean size (0.23 eV without RPBE)", "signs": "agree"}, "in_rev-vdW-DF2": {"bonded": "C to 1 Rh; O to 1 Rh (×2)", "bonds_to_the_slab_Å": {"C1–Rh(s)": [2.16], "O5–Rh(s)": [2.06], "O6–Rh(s)": [2.06]}, "own_bonds_Å": {"C1–H2": 1.1, "C1–H3": 1.1, "C1–C4": 1.47, "C4–O5": 1.29, "C4–O6": 1.29}, "bader_charge_e": -0.75, "bader_charges_e": {"C1": -0.11, "H2": 0.04, "H3": 0.04, "C4": 1.44, "O5": -1.08, "O6": -1.08}, "work_function_eV": {"clean": 5.15, "with_it": 5.23}, "d_band_centre_of_the_bonded_atoms_when_clean_eV": -1.69, "largest_move_of_a_slab_atom_Å": 0.17, "wavenumbers_cm-1": "115 121 122 259 304 381 483 618 685 686 926 967 1028 1263 1321 1386 2972 3051", "poses_and_their_eV_above_it_on_the_structures_mesh": [["C to 1 Rh; O to 1 Rh (×2)", 0.0], ["C to 1 Rh; O to 2 Rh; O to 1 Rh", 0.12], ["C to 1 Rh; O to 1 Rh (×2)", 0.24]], "structure_Å": "C1 0.00 0.00 1.46; H2 0.96 -0.27 1.92; H3 -0.46 0.89 1.92; C4 -0.93 -1.14 1.43; O5 -0.46 -2.34 1.42; O6 -2.20 -0.91 1.42; Rh(s) 0.48 0.58 -0.56; Rh(s) -1.22 -3.66 0.05; Rh(s) -3.34 -1.93 0.05"}, "run_times": ["a search for a fragment's poses with the learned potential PET-MAD (78 atoms): 532 s on 16 vCPUs (AMD EPYC).", "relaxations with a learned potential, and not DFT (78 atoms): 11 s on one shared H100.", "rev-vdW-DF2 relaxation of a slab, 5 runs (72 to 78 atoms): 34 to 460 s each on 16 vCPUs (AMD EPYC, Intel Xeon).", "rev-vdW-DF2 single point on a slab, with a search for lower electronic states, 3 runs (72 to 78 atoms): 25 to 391 s each on 16 vCPUs (AMD EPYC).", "r²SCAN+rVV10 single point on a slab, with a search for lower electronic states, 2 runs (72 to 78 atoms): 122 to 279 s each on 16 vCPUs (AMD EPYC, Intel Xeon).", "optB88-vdW single point on a slab, with a search for lower electronic states, 2 runs (72 to 78 atoms): 38 to 222 s each on 16 vCPUs (AMD EPYC, Intel Xeon).", "RPBE single point on a slab, with a search for lower electronic states, 2 runs (72 to 78 atoms): 29 to 99 s each on 16 vCPUs (AMD EPYC, Intel Xeon).", "rev-vdW-DF2 force constants of an adsorbate by finite differences in the DFT code (78 atoms): 1,924 s on 16 vCPUs (Intel Xeon)."]}